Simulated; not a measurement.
{"material": "amorphous In₀.₆Nb₀.₄O₁.₉ on 4H-SiC", "family": "amorphous insulators on GaN and silicon carbide", "design": {"channel": "4H-SiC", "host": "In", "guest": "Nb", "share": 0.4, "nitrogen": 0}, "what": "one periodic stack of amorphous In₀.₆Nb₀.₄O₁.₉ and 4H-SiC(0001), with two interfaces", "formula": "In20Nb14C120H24O77Si120", "method": "Quenched from the melt with the learned potential PET-MAD, and partly relaxed in r²SCAN with the channel's inner planes held. The barriers use this stack's line-up, HSE06 edges for the channel, and dielectric-dependent PBE0 edges for the vibrating glass. The channel is two mirrored halves, whose backs are capped with hydrogen and face each other across a gap.", "check_against_measurements": {"summary": "Barriers for holes were compared with 18 photoemission values from three groups, mostly of simple oxides on GaN. A change of insulator within one group's values was 0.63 eV off, against 1.03 eV for predicting no change, but among the metal oxides alone it was hardly better than predicting no change. Barriers for electrons failed the same check (1.6 eV off, no better than no change), and oxynitrides, the interface's own dipole and the other properties are unchecked.", "properties": {"barrier for holes": {"bar": "missed, with an error in a change of 0.63 eV, where 0.5 was allowed and predicting no change gives 1.03", "least_change_taken_as_resolved": "0.65 eV"}}, "failed": {"barrier for electrons": "an error in a change of 1.63 eV, against a bar of 0.50 and 1.60 for predicting no change"}}, "known_limit": "Against 12 measured cases on GaN and SiC, ten of this method's conduction edges were within about 0.8 eV, as often high as low. MgO's was about 3 eV too low, and that of an oxide of Al and Ti 1.5 eV too high. So a change in the barrier for electrons between insulators was no better than predicting none.", "caveats": ["By our own rule, a cell is partly crystallised if its cations' strongest Bragg peak is over half a perfect crystal's. Glassy ones have 0.15 to 0.4 of it, and some lie between.", "The hybrid's gaps of these glasses can miss those of real films by about 2 eV either way. Silica's is 9.9 eV against a measured 8.9 (Afanas'ev and Stesmans, 2000), and MgO's barriers on GaN are 2.3 eV for holes and 0.1 for electrons, against a measured 1.2 and 2.8 (Supardan and colleagues, 2019)."], "quench_ps": 13.8, "partly_crystallised": false, "strongest_bragg_peak_of_the_cations": 0.195, "barriers_ev": {"electrons": -1.257, "holes": 2.449}, "r2scan_gap_at_one_k_point_ev": 1.095, "largest_force_left_ev_angstrom": 0.101, "structure_from_learned_potential": {"lattice_angstrom": [[9.228, 5.328, 0.0], [-9.228, 5.328, 0.0], [0.0, 0.0, 45.22]], "sites_fractional": [["Si", 0.0015, 0.5032, 0.606], ["Si", 0.1677, 0.8398, 0.6055], ["Si", 0.9998, 0.0018, 0.6075], ["Si", 0.1669, 0.3347, 0.6068], ["Si", 0.3342, 0.6695, 0.6071], ["Si", 0.3397, 0.1727, 0.6064], ["Si", 0.5034, 0.5048, 0.6078], ["Si", 0.6681, 0.8384, 0.6069], ["Si", 0.4969, 0.9998, 0.606], ["Si", 0.672, 0.3402, 0.6074], ["Si", 0.8355, 0.6689, 0.6058], ["Si", 0.8342, 0.1675, 0.6073], ["C", 0.1685, 0.6704, 0.5928], ["C", 0.3348, 0.0046, 0.5913], ["C", 0.1688, 0.1688, 0.5932], ["C", 0.3342, 0.5023, 0.5932], ["C", 0.4997, 0.8343, 0.5924], ["C", 0.5052, 0.339, 0.5929], ["C", 0.6685, 0.6709, 0.593], ["C", 0.8349, 0.003, 0.5925], ["C", 0.6673, 0.1693, 0.5936], ["C", 0.8355, 0.5021, 0.5917], ["C", 0.0, 0.8367, 0.5921], ["C", 0.0004, 0.3348, 0.5928], ["Si", 0.1671, 0.6673, 0.5507], ["Si", 0.3335, 0.001, 0.5502], ["Si", 0.1669, 0.1668, 0.551], ["Si", 0.3335, 0.5004, 0.551], ["Si", 0.4997, 0.8332, 0.5507], ["Si", 0.5011, 0.3344, 0.5509], ["Si", 0.6668, 0.6674, 0.551], ["Si", 0.8337, 0.0005, 0.5508], ["Si", 0.6667, 0.1673, 0.5511], ["Si", 0.8334, 0.4999, 0.5504], ["Si", 0.9998, 0.8341, 0.5506], ["Si", 0.9998, 0.3332, 0.5508], ["C", 0.1667, 0.5, 0.5365], ["C", 0.3333, 0.8333, 0.5365], ["C", 0.1667, 1.0, 0.5365], ["C", 0.3333, 0.3333, 0.5365], ["C", 0.5, 0.6667, 0.5365], ["C", 0.5, 0.1667, 0.5365], ["C", 0.6667, 0.5, 0.5365], ["C", 0.8333, 0.8333, 0.5365], ["C", 0.6667, 1.0, 0.5365], ["C", 0.8333, 0.3333, 0.5365], ["C", 0.0, 0.6667, 0.5365], ["C", 0.0, 0.1667, 0.5365], ["Si", 0.1667, 0.5, 0.4947], ["Si", 0.3333, 0.8333, 0.4947], ["Si", 0.1667, 1.0, 0.4947], ["Si", 0.3333, 0.3333, 0.4947], ["Si", 0.5, 0.6667, 0.4947], ["Si", 0.5, 0.1667, 0.4947], ["Si", 0.6667, 0.5, 0.4947], ["Si", 0.8333, 0.8333, 0.4947], ["Si", 0.6667, 1.0, 0.4947], ["Si", 0.8333, 0.3333, 0.4947], ["Si", 0.0, 0.6667, 0.4947], ["Si", 0.0, 0.1667, 0.4947], ["C", 0.1667, 0.6667, 0.4807], ["C", 0.3333, 0.0, 0.4807], ["C", 0.1667, 0.1667, 0.4807], ["C", 0.3333, 0.5, 0.4807], ["C", 0.5, 0.8333, 0.4807], ["C", 0.5, 0.3333, 0.4807], ["C", 0.6667, 0.6667, 0.4807], ["C", 0.8333, 0.0, 0.4807], ["C", 0.6667, 0.1667, 0.4807], ["C", 0.8333, 0.5, 0.4807], ["C", 0.0, 0.8333, 0.4807], ["C", 0.0, 0.3333, 0.4807], ["Si", 0.1667, 0.6667, 0.439], ["Si", 0.3333, 0.0, 0.439], ["Si", 0.1667, 0.1667, 0.439], ["Si", 0.3333, 0.5, 0.439], ["Si", 0.5, 0.8333, 0.439], ["Si", 0.5, 0.3333, 0.439], ["Si", 0.6667, 0.6667, 0.439], ["Si", 0.8333, 0.0, 0.439], ["Si", 0.6667, 0.1667, 0.439], ["Si", 0.8333, 0.5, 0.439], ["Si", 0.0, 0.8333, 0.439], ["Si", 0.0, 0.3333, 0.439], ["C", 1.0, 0.5, 0.4252], ["C", 0.1667, 0.8333, 0.4252], ["C", 0.0, 0.0, 0.4252], ["C", 0.1667, 0.3333, 0.4252], ["C", 0.3333, 0.6667, 0.4252], ["C", 0.3333, 0.1667, 0.4252], ["C", 0.5, 0.5, 0.4252], ["C", 0.6667, 0.8333, 0.4252], ["C", 0.5, 1.0, 0.4252], ["C", 0.6667, 0.3333, 0.4252], ["C", 0.8333, 0.6667, 0.4252], ["C", 0.8333, 0.1667, 0.4252], ["Si", 1.0, 0.5, 0.3833], ["Si", 0.1667, 0.8333, 0.3833], ["Si", 0.0, 0.0, 0.3833], ["Si", 0.1667, 0.3333, 0.3833], ["Si", 0.3333, 0.6667, 0.3833], ["Si", 0.3333, 0.1667, 0.3833], ["Si", 0.5, 0.5, 0.3833], ["Si", 0.6667, 0.8333, 0.3833], ["Si", 0.5, 1.0, 0.3833], ["Si", 0.6667, 0.3333, 0.3833], ["Si", 0.8333, 0.6667, 0.3833], ["Si", 0.8333, 0.1667, 0.3833], ["C", 0.1667, 0.6667, 0.3693], ["C", 0.3333, 0.0, 0.3693], ["C", 0.1667, 0.1667, 0.3693], ["C", 0.3333, 0.5, 0.3693], ["C", 0.5, 0.8333, 0.3693], ["C", 0.5, 0.3333, 0.3693], ["C", 0.6667, 0.6667, 0.3693], ["C", 0.8333, 0.0, 0.3693], ["C", 0.6667, 0.1667, 0.3693], ["C", 0.8333, 0.5, 0.3693], ["C", 0.0, 0.8333, 0.3693], ["C", 0.0, 0.3333, 0.3693], ["H", 0.1667, 0.6667, 0.3457], ["H", 0.3333, 0.0, 0.3457], ["H", 0.1667, 0.1667, 0.3457], ["H", 0.3333, 0.5, 0.3457], ["H", 0.5, 0.8333, 0.3457], ["H", 0.5, 0.3333, 0.3457], ["H", 0.6667, 0.6667, 0.3457], ["H", 0.8333, 0.0, 0.3457], ["H", 0.6667, 0.1667, 0.3457], ["H", 0.8333, 0.5, 0.3457], ["H", 0.0, 0.8333, 0.3457], ["H", 0.0, 0.3333, 0.3457], ["Si", 0.9969, 0.4966, 0.9981], ["Si", 0.1639, 0.8309, 0.9984], ["Si", 0.0008, 0.0004, 0.9989], ["Si", 0.1653, 0.334, 0.9992], ["Si", 0.3315, 0.6687, 0.0006], ["Si", 0.332, 0.1686, 0.9993], ["Si", 0.501, 0.5043, 0.0002], ["Si", 0.6661, 0.8351, 0.0015], ["Si", 0.4974, 0.9986, 0.0002], ["Si", 0.668, 0.3357, 0.9992], ["Si", 0.8341, 0.6679, 0.0008], ["Si", 0.8312, 0.1634, 0.0005], ["C", 0.1628, 0.6652, 0.0132], ["C", 0.3304, 0.9992, 0.0128], ["C", 0.1662, 0.1675, 0.0135], ["C", 0.3329, 0.5018, 0.0135], ["C", 0.4985, 0.8341, 0.0146], ["C", 0.5005, 0.3351, 0.0133], ["C", 0.6673, 0.6683, 0.0142], ["C", 0.8344, 1.0, 0.0143], ["C", 0.6645, 0.1668, 0.0135], ["C", 0.8329, 0.5, 0.0136], ["C", 0.0011, 0.834, 0.0135], ["C", 0.9978, 0.332, 0.0133], ["Si", 0.1654, 0.6662, 0.0552], ["Si", 0.3324, 0.9997, 0.0551], ["Si", 0.1665, 0.1668, 0.0552], ["Si", 0.3331, 0.5002, 0.0554], ["Si", 0.4996, 0.8335, 0.056], ["Si", 0.5002, 0.3336, 0.0553], ["Si", 0.6667, 0.6668, 0.0558], ["Si", 0.8341, 0.0003, 0.0557], ["Si", 0.6662, 0.1669, 0.0554], ["Si", 0.8334, 0.4997, 0.0554], ["Si", 0.0007, 0.8336, 0.0554], ["Si", 0.9997, 0.3332, 0.0552], ["C", 0.1667, 0.5, 0.0695], ["C", 0.3333, 0.8333, 0.0695], ["C", 0.1667, 1.0, 0.0695], ["C", 0.3333, 0.3333, 0.0695], ["C", 0.5, 0.6667, 0.0695], ["C", 0.5, 0.1667, 0.0695], ["C", 0.6667, 0.5, 0.0695], ["C", 0.8333, 0.8333, 0.0695], ["C", 0.6667, 1.0, 0.0695], ["C", 0.8333, 0.3333, 0.0695], ["C", 0.0, 0.6667, 0.0695], ["C", 0.0, 0.1667, 0.0695], ["Si", 0.1667, 0.5, 0.1114], ["Si", 0.3333, 0.8333, 0.1114], ["Si", 0.1667, 1.0, 0.1114], ["Si", 0.3333, 0.3333, 0.1114], ["Si", 0.5, 0.6667, 0.1114], ["Si", 0.5, 0.1667, 0.1114], ["Si", 0.6667, 0.5, 0.1114], ["Si", 0.8333, 0.8333, 0.1114], ["Si", 0.6667, 1.0, 0.1114], ["Si", 0.8333, 0.3333, 0.1114], ["Si", 0.0, 0.6667, 0.1114], ["Si", 0.0, 0.1667, 0.1114], ["C", 0.1667, 0.6667, 0.1253], ["C", 0.3333, 0.0, 0.1253], ["C", 0.1667, 0.1667, 0.1253], ["C", 0.3333, 0.5, 0.1253], ["C", 0.5, 0.8333, 0.1253], ["C", 0.5, 0.3333, 0.1253], ["C", 0.6667, 0.6667, 0.1253], ["C", 0.8333, 0.0, 0.1253], ["C", 0.6667, 0.1667, 0.1253], ["C", 0.8333, 0.5, 0.1253], ["C", 0.0, 0.8333, 0.1253], ["C", 0.0, 0.3333, 0.1253], ["Si", 0.1667, 0.6667, 0.1671], ["Si", 0.3333, 0.0, 0.1671], ["Si", 0.1667, 0.1667, 0.1671], ["Si", 0.3333, 0.5, 0.1671], ["Si", 0.5, 0.8333, 0.1671], ["Si", 0.5, 0.3333, 0.1671], ["Si", 0.6667, 0.6667, 0.1671], ["Si", 0.8333, 0.0, 0.1671], ["Si", 0.6667, 0.1667, 0.1671], ["Si", 0.8333, 0.5, 0.1671], ["Si", 0.0, 0.8333, 0.1671], ["Si", 0.0, 0.3333, 0.1671], ["C", 1.0, 0.5, 0.1808], ["C", 0.1667, 0.8333, 0.1808], ["C", 0.0, 0.0, 0.1808], ["C", 0.1667, 0.3333, 0.1808], ["C", 0.3333, 0.6667, 0.1808], ["C", 0.3333, 0.1667, 0.1808], ["C", 0.5, 0.5, 0.1808], ["C", 0.6667, 0.8333, 0.1808], ["C", 0.5, 1.0, 0.1808], ["C", 0.6667, 0.3333, 0.1808], ["C", 0.8333, 0.6667, 0.1808], ["C", 0.8333, 0.1667, 0.1808], ["Si", 1.0, 0.5, 0.2227], ["Si", 0.1667, 0.8333, 0.2227], ["Si", 0.0, 0.0, 0.2227], ["Si", 0.1667, 0.3333, 0.2227], ["Si", 0.3333, 0.6667, 0.2227], ["Si", 0.3333, 0.1667, 0.2227], ["Si", 0.5, 0.5, 0.2227], ["Si", 0.6667, 0.8333, 0.2227], ["Si", 0.5, 1.0, 0.2227], ["Si", 0.6667, 0.3333, 0.2227], ["Si", 0.8333, 0.6667, 0.2227], ["Si", 0.8333, 0.1667, 0.2227], ["C", 0.1667, 0.6667, 0.2367], ["C", 0.3333, 0.0, 0.2367], ["C", 0.1667, 0.1667, 0.2367], ["C", 0.3333, 0.5, 0.2367], ["C", 0.5, 0.8333, 0.2367], ["C", 0.5, 0.3333, 0.2367], ["C", 0.6667, 0.6667, 0.2367], ["C", 0.8333, 0.0, 0.2367], ["C", 0.6667, 0.1667, 0.2367], ["C", 0.8333, 0.5, 0.2367], ["C", 0.0, 0.8333, 0.2367], ["C", 0.0, 0.3333, 0.2367], ["H", 0.1667, 0.6667, 0.2603], ["H", 0.3333, 0.0, 0.2603], ["H", 0.1667, 0.1667, 0.2603], ["H", 0.3333, 0.5, 0.2603], ["H", 0.5, 0.8333, 0.2603], ["H", 0.5, 0.3333, 0.2603], ["H", 0.6667, 0.6667, 0.2603], ["H", 0.8333, 0.0, 0.2603], ["H", 0.6667, 0.1667, 0.2603], ["H", 0.8333, 0.5, 0.2603], ["H", 0.0, 0.8333, 0.2603], ["H", 0.0, 0.3333, 0.2603], ["O", 0.9089, 0.2456, 0.7525], ["Nb", 0.4863, 0.3879, 0.8462], ["O", 0.9681, 0.5781, 0.7441], ["O", 0.711, 0.4667, 0.8411], ["Nb", 0.3835, 0.8542, 0.751], ["O", 0.3035, 0.3429, 0.8284], ["O", 0.675, 0.341, 0.9622], ["O", 0.1494, 0.4811, 0.7764], ["O", 0.6256, 0.0554, 0.6907], ["O", 0.2825, 0.4367, 0.8999], ["O", 0.9275, 0.4368, 0.8913], ["In", 0.5256, 0.1666, 0.6711], ["O", 0.6733, 0.6383, 0.7637], ["O", 0.6277, 0.9518, 0.8119], ["O", 0.3192, 0.0011, 0.6922], ["Nb", 0.7877, 0.7009, 0.859], ["O", 0.8401, 0.6525, 0.6414], ["O", 0.5026, 0.3302, 0.8052], ["O", 0.5045, 0.5097, 0.6436], ["In", 0.6567, 0.6509, 0.718], ["O", 0.1643, 0.3378, 0.6434], ["O", 0.8256, 0.6934, 0.9055], ["O", 0.4764, 0.7314, 0.7613], ["In", 0.989, 0.8432, 0.9349], ["O", 0.9017, 0.3124, 0.8113], ["O", 0.3428, 0.134, 0.7579], ["In", 0.1701, 0.0326, 0.6678], ["In", 0.4251, 0.8171, 0.8293], ["O", 0.9699, 0.7128, 0.8527], ["O", 0.2109, 0.189, 0.7043], ["Nb", 0.9475, 0.4278, 0.7678], ["O", 0.5804, 0.5661, 0.8684], ["In", 0.2648, 0.0062, 0.8695], ["Nb", 0.2935, 0.1968, 0.7917], ["O", 0.3471, 0.7495, 0.7148], ["In", 0.3285, 0.3538, 0.9376], ["O", 0.1631, 0.8254, 0.9609], ["O", 0.9212, 0.1168, 0.6971], ["O", 0.5056, 0.3542, 0.9163], ["In", 0.109, 0.3323, 0.8134], ["O", 0.3293, 0.6887, 0.9646], ["Nb", 0.3783, 0.2755, 0.7256], ["O", 0.9901, 0.4895, 0.9623], ["Nb", 0.0301, 0.7558, 0.7227], ["O", 0.7398, 0.3426, 0.7736], ["O", 0.0984, 0.0126, 0.8957], ["Nb", 0.9683, 0.0765, 0.8832], ["O", 0.0038, 0.2535, 0.9055], ["O", 0.1677, 0.3398, 0.9636], ["O", 0.6915, 0.842, 0.7038], ["In", 0.2989, 0.5292, 0.7399], ["O", 0.9959, 0.4985, 0.6425], ["O", 0.8369, 0.1629, 0.6438], ["O", 0.0673, 0.6948, 0.6866], ["Nb", 0.1287, 0.4589, 0.8888], ["In", 0.3056, 0.8173, 0.6713], ["In", 0.6774, 0.5333, 0.9347], ["O", 0.3278, 0.9711, 0.9128], ["O", 0.541, 0.0298, 0.7545], ["In", 0.8666, 0.3248, 0.9334], ["O", 0.4839, 0.9908, 0.6419], ["O", 0.0027, 0.9971, 0.9632], ["O", 0.4918, 0.9909, 0.9633], ["Nb", 0.6701, 0.9778, 0.9355], ["O", 0.4447, 0.4964, 0.7101], ["O", 0.3552, 0.3753, 0.7602], ["In", 0.9592, 0.0758, 0.7408], ["O", 0.3529, 0.1799, 0.6427], ["Nb", 0.7386, 0.9884, 0.6766], ["O", 0.3313, 0.6687, 0.6443], ["In", 0.0004, 0.3181, 0.6744], ["O", 0.1348, 0.4931, 0.8483], ["O", 0.8571, 0.3802, 0.692], ["O", 0.6861, 0.3526, 0.6446], ["O", 0.029, 0.1806, 0.8499], ["In", 0.7241, 0.1255, 0.7825], ["O", 0.1934, 0.847, 0.7466], ["O", 0.4948, 0.8411, 0.9163], ["O", 0.6625, 0.8475, 0.9656], ["In", 0.9111, 0.4718, 0.8443], ["O", 0.1716, 0.8537, 0.6411], ["In", 0.7189, 0.5105, 0.7922], ["O", 0.9578, 0.5852, 0.8014], ["O", 0.813, 0.9781, 0.9137], ["O", 0.1801, 0.4552, 0.7002], ["O", 0.8155, 0.1485, 0.9642], ["O", 0.1071, 0.1705, 0.7823], ["Nb", 0.8612, 0.5268, 0.6705], ["O", 0.1949, 0.6448, 0.9085], ["O", 0.6698, 0.1477, 0.9178], ["O", 0.3375, 0.1772, 0.963], ["Nb", 0.6404, 0.7765, 0.7899], ["O", 0.6698, 0.8566, 0.6427], ["O", 0.2215, 0.0296, 0.8188], ["Nb", 0.3132, 0.7984, 0.9328], ["O", 0.9963, 0.0026, 0.6437], ["O", 0.5407, 0.3042, 0.7063], ["In", 0.124, 0.7956, 0.8134], ["O", 0.2681, 0.8312, 0.8515], ["O", 0.7574, 0.7164, 0.8159], ["In", 0.4929, 0.1666, 0.934], ["O", 0.303, 0.8038, 0.7916], ["O", 0.8153, 0.6152, 0.7034], ["O", 0.507, 0.5156, 0.9639], ["O", 0.8342, 0.8935, 0.8632], ["O", 0.837, 0.673, 0.9645], ["O", 0.4951, 0.6768, 0.8189], ["In", 0.3422, 0.4989, 0.6685], ["O", 0.4271, 0.219, 0.8658], ["O", 0.9801, 0.8988, 0.7257], ["O", 0.7858, 0.9557, 0.7709]]}, "structure_after_r2scan": {"lattice_angstrom": [[9.228, 5.328, 0.0], [-9.228, 5.328, 0.0], [0.0, 0.0, 45.22]], "sites_fractional": [["Si", 0.0019, 0.5014, 0.6054], ["Si", 0.1677, 0.8382, 0.6056], ["Si", 0.9985, 0.999, 0.607], ["Si", 0.1664, 0.3327, 0.6069], ["Si", 0.3334, 0.6668, 0.607], ["Si", 0.3396, 0.171, 0.6062], ["Si", 0.5019, 0.5028, 0.6076], ["Si", 0.6673, 0.8351, 0.6058], ["Si", 0.496, 0.9973, 0.6055], ["Si", 0.6705, 0.3375, 0.6063], ["Si", 0.8346, 0.6658, 0.6056], ["Si", 0.8336, 0.1641, 0.6073], ["C", 0.1684, 0.6693, 0.5928], ["C", 0.334, 0.0025, 0.5912], ["C", 0.168, 0.1669, 0.5933], ["C", 0.3331, 0.5001, 0.5931], ["C", 0.499, 0.8321, 0.5923], ["C", 0.5043, 0.3376, 0.5927], ["C", 0.668, 0.6681, 0.5929], ["C", 0.8341, 0.0006, 0.5922], ["C", 0.6668, 0.1667, 0.5936], ["C", 0.8354, 0.5002, 0.5915], ["C", 0.9996, 0.8341, 0.5923], ["C", 0.9999, 0.3324, 0.593], ["Si", 0.1672, 0.6673, 0.5506], ["Si", 0.3333, 0.0005, 0.5501], ["Si", 0.1668, 0.1665, 0.551], ["Si", 0.3333, 0.5, 0.551], ["Si", 0.4994, 0.8327, 0.5505], ["Si", 0.5009, 0.3342, 0.5507], ["Si", 0.6668, 0.6668, 0.5508], ["Si", 0.8337, 0.0001, 0.5506], ["Si", 0.6667, 0.1667, 0.551], ["Si", 0.8334, 0.4997, 0.5501], ["Si", 0.9997, 0.8336, 0.5505], ["Si", 0.9997, 0.3327, 0.5508], ["C", 0.1667, 0.5, 0.5365], ["C", 0.3333, 0.8333, 0.5365], ["C", 0.1667, 1.0, 0.5365], ["C", 0.3333, 0.3333, 0.5365], ["C", 0.5, 0.6667, 0.5365], ["C", 0.5, 0.1667, 0.5365], ["C", 0.6667, 0.5, 0.5365], ["C", 0.8333, 0.8333, 0.5365], ["C", 0.6667, 1.0, 0.5365], ["C", 0.8333, 0.3333, 0.5365], ["C", 0.0, 0.6667, 0.5365], ["C", 0.0, 0.1667, 0.5365], ["Si", 0.1667, 0.5, 0.4947], ["Si", 0.3333, 0.8333, 0.4947], ["Si", 0.1667, 1.0, 0.4947], ["Si", 0.3333, 0.3333, 0.4947], ["Si", 0.5, 0.6667, 0.4947], ["Si", 0.5, 0.1667, 0.4947], ["Si", 0.6667, 0.5, 0.4947], ["Si", 0.8333, 0.8333, 0.4947], ["Si", 0.6667, 1.0, 0.4947], ["Si", 0.8333, 0.3333, 0.4947], ["Si", 0.0, 0.6667, 0.4947], ["Si", 0.0, 0.1667, 0.4947], ["C", 0.1667, 0.6667, 0.4807], ["C", 0.3333, 0.0, 0.4807], ["C", 0.1667, 0.1667, 0.4807], ["C", 0.3333, 0.5, 0.4807], ["C", 0.5, 0.8333, 0.4807], ["C", 0.5, 0.3333, 0.4807], ["C", 0.6667, 0.6667, 0.4807], ["C", 0.8333, 0.0, 0.4807], ["C", 0.6667, 0.1667, 0.4807], ["C", 0.8333, 0.5, 0.4807], ["C", 0.0, 0.8333, 0.4807], ["C", 0.0, 0.3333, 0.4807], ["Si", 0.1667, 0.6667, 0.439], ["Si", 0.3333, 0.0, 0.439], ["Si", 0.1667, 0.1667, 0.439], ["Si", 0.3333, 0.5, 0.439], ["Si", 0.5, 0.8333, 0.439], ["Si", 0.5, 0.3333, 0.439], ["Si", 0.6667, 0.6667, 0.439], ["Si", 0.8333, 0.0, 0.439], ["Si", 0.6667, 0.1667, 0.439], ["Si", 0.8333, 0.5, 0.439], ["Si", 0.0, 0.8333, 0.439], ["Si", 0.0, 0.3333, 0.439], ["C", 1.0, 0.5, 0.4252], ["C", 0.1667, 0.8333, 0.4252], ["C", 0.0, 0.0, 0.4252], ["C", 0.1667, 0.3333, 0.4252], ["C", 0.3333, 0.6667, 0.4252], ["C", 0.3333, 0.1667, 0.4252], ["C", 0.5, 0.5, 0.4252], ["C", 0.6667, 0.8333, 0.4252], ["C", 0.5, 1.0, 0.4252], ["C", 0.6667, 0.3333, 0.4252], ["C", 0.8333, 0.6667, 0.4252], ["C", 0.8333, 0.1667, 0.4252], ["Si", 1.0, 0.5, 0.3833], ["Si", 0.1667, 0.8333, 0.3833], ["Si", 0.0, 0.0, 0.3833], ["Si", 0.1667, 0.3333, 0.3833], ["Si", 0.3333, 0.6667, 0.3833], ["Si", 0.3333, 0.1667, 0.3833], ["Si", 0.5, 0.5, 0.3833], ["Si", 0.6667, 0.8333, 0.3833], ["Si", 0.5, 1.0, 0.3833], ["Si", 0.6667, 0.3333, 0.3833], ["Si", 0.8333, 0.6667, 0.3833], ["Si", 0.8333, 0.1667, 0.3833], ["C", 0.1667, 0.6667, 0.3693], ["C", 0.3333, 0.0, 0.3693], ["C", 0.1667, 0.1667, 0.3693], ["C", 0.3333, 0.5, 0.3693], ["C", 0.5, 0.8333, 0.3693], ["C", 0.5, 0.3333, 0.3693], ["C", 0.6667, 0.6667, 0.3693], ["C", 0.8333, 0.0, 0.3693], ["C", 0.6667, 0.1667, 0.3693], ["C", 0.8333, 0.5, 0.3693], ["C", 0.0, 0.8333, 0.3693], ["C", 0.0, 0.3333, 0.3693], ["H", 0.1667, 0.6667, 0.3457], ["H", 0.3333, 0.0, 0.3457], ["H", 0.1667, 0.1667, 0.3457], ["H", 0.3333, 0.5, 0.3457], ["H", 0.5, 0.8333, 0.3457], ["H", 0.5, 0.3333, 0.3457], ["H", 0.6667, 0.6667, 0.3457], ["H", 0.8333, 0.0, 0.3457], ["H", 0.6667, 0.1667, 0.3457], ["H", 0.8333, 0.5, 0.3457], ["H", 0.0, 0.8333, 0.3457], ["H", 0.0, 0.3333, 0.3457], ["Si", 0.9971, 0.4968, 0.9988], ["Si", 0.1645, 0.8286, 0.999], ["Si", 0.0001, 0.9972, 0.9979], ["Si", 0.1629, 0.3315, 0.9991], ["Si", 0.3317, 0.6658, 0.0012], ["Si", 0.3308, 0.166, 0.9994], ["Si", 0.4993, 0.502, 0.0005], ["Si", 0.6665, 0.8344, 0.0008], ["Si", 0.4974, 0.9968, 1.0], ["Si", 0.6669, 0.3342, 0.9996], ["Si", 0.8328, 0.666, 0.0008], ["Si", 0.8313, 0.1621, 0.0], ["C", 0.1637, 0.6638, 0.0136], ["C", 0.3309, 0.9979, 0.0127], ["C", 0.1648, 0.1652, 0.013], ["C", 0.3313, 0.4987, 0.0136], ["C", 0.4991, 0.8326, 0.0143], ["C", 0.4994, 0.3331, 0.0132], ["C", 0.6663, 0.6673, 0.0139], ["C", 0.8347, 0.9988, 0.0137], ["C", 0.6646, 0.1654, 0.0131], ["C", 0.8321, 0.4989, 0.0138], ["C", 0.0007, 0.832, 0.0132], ["C", 0.9968, 0.3307, 0.0133], ["Si", 0.1655, 0.666, 0.0555], ["Si", 0.3325, 0.9994, 0.0552], ["Si", 0.166, 0.1661, 0.0551], ["Si", 0.3327, 0.4995, 0.0556], ["Si", 0.4999, 0.8334, 0.0559], ["Si", 0.4999, 0.3332, 0.0554], ["Si", 0.6665, 0.6668, 0.0558], ["Si", 0.8342, 0.0001, 0.0555], ["Si", 0.6662, 0.1665, 0.0554], ["Si", 0.8331, 0.4996, 0.0556], ["Si", 0.0006, 0.8334, 0.0553], ["Si", 0.9994, 0.3327, 0.0553], ["C", 0.1667, 0.5, 0.0695], ["C", 0.3333, 0.8333, 0.0695], ["C", 0.1667, 1.0, 0.0695], ["C", 0.3333, 0.3333, 0.0695], ["C", 0.5, 0.6667, 0.0695], ["C", 0.5, 0.1667, 0.0695], ["C", 0.6667, 0.5, 0.0695], ["C", 0.8333, 0.8333, 0.0695], ["C", 0.6667, 1.0, 0.0695], ["C", 0.8333, 0.3333, 0.0695], ["C", 0.0, 0.6667, 0.0695], ["C", 0.0, 0.1667, 0.0695], ["Si", 0.1667, 0.5, 0.1114], ["Si", 0.3333, 0.8333, 0.1114], ["Si", 0.1667, 1.0, 0.1114], ["Si", 0.3333, 0.3333, 0.1114], ["Si", 0.5, 0.6667, 0.1114], ["Si", 0.5, 0.1667, 0.1114], ["Si", 0.6667, 0.5, 0.1114], ["Si", 0.8333, 0.8333, 0.1114], ["Si", 0.6667, 1.0, 0.1114], ["Si", 0.8333, 0.3333, 0.1114], ["Si", 0.0, 0.6667, 0.1114], ["Si", 0.0, 0.1667, 0.1114], ["C", 0.1667, 0.6667, 0.1253], ["C", 0.3333, 0.0, 0.1253], ["C", 0.1667, 0.1667, 0.1253], ["C", 0.3333, 0.5, 0.1253], ["C", 0.5, 0.8333, 0.1253], ["C", 0.5, 0.3333, 0.1253], ["C", 0.6667, 0.6667, 0.1253], ["C", 0.8333, 0.0, 0.1253], ["C", 0.6667, 0.1667, 0.1253], ["C", 0.8333, 0.5, 0.1253], ["C", 0.0, 0.8333, 0.1253], ["C", 0.0, 0.3333, 0.1253], ["Si", 0.1667, 0.6667, 0.1671], ["Si", 0.3333, 0.0, 0.1671], ["Si", 0.1667, 0.1667, 0.1671], ["Si", 0.3333, 0.5, 0.1671], ["Si", 0.5, 0.8333, 0.1671], ["Si", 0.5, 0.3333, 0.1671], ["Si", 0.6667, 0.6667, 0.1671], ["Si", 0.8333, 0.0, 0.1671], ["Si", 0.6667, 0.1667, 0.1671], ["Si", 0.8333, 0.5, 0.1671], ["Si", 0.0, 0.8333, 0.1671], ["Si", 0.0, 0.3333, 0.1671], ["C", 1.0, 0.5, 0.1808], ["C", 0.1667, 0.8333, 0.1808], ["C", 0.0, 0.0, 0.1808], ["C", 0.1667, 0.3333, 0.1808], ["C", 0.3333, 0.6667, 0.1808], ["C", 0.3333, 0.1667, 0.1808], ["C", 0.5, 0.5, 0.1808], ["C", 0.6667, 0.8333, 0.1808], ["C", 0.5, 1.0, 0.1808], ["C", 0.6667, 0.3333, 0.1808], ["C", 0.8333, 0.6667, 0.1808], ["C", 0.8333, 0.1667, 0.1808], ["Si", 1.0, 0.5, 0.2227], ["Si", 0.1667, 0.8333, 0.2227], ["Si", 0.0, 0.0, 0.2227], ["Si", 0.1667, 0.3333, 0.2227], ["Si", 0.3333, 0.6667, 0.2227], ["Si", 0.3333, 0.1667, 0.2227], ["Si", 0.5, 0.5, 0.2227], ["Si", 0.6667, 0.8333, 0.2227], ["Si", 0.5, 1.0, 0.2227], ["Si", 0.6667, 0.3333, 0.2227], ["Si", 0.8333, 0.6667, 0.2227], ["Si", 0.8333, 0.1667, 0.2227], ["C", 0.1667, 0.6667, 0.2367], ["C", 0.3333, 0.0, 0.2367], ["C", 0.1667, 0.1667, 0.2367], ["C", 0.3333, 0.5, 0.2367], ["C", 0.5, 0.8333, 0.2367], ["C", 0.5, 0.3333, 0.2367], ["C", 0.6667, 0.6667, 0.2367], ["C", 0.8333, 0.0, 0.2367], ["C", 0.6667, 0.1667, 0.2367], ["C", 0.8333, 0.5, 0.2367], ["C", 0.0, 0.8333, 0.2367], ["C", 0.0, 0.3333, 0.2367], ["H", 0.1667, 0.6667, 0.2603], ["H", 0.3333, 0.0, 0.2603], ["H", 0.1667, 0.1667, 0.2603], ["H", 0.3333, 0.5, 0.2603], ["H", 0.5, 0.8333, 0.2603], ["H", 0.5, 0.3333, 0.2603], ["H", 0.6667, 0.6667, 0.2603], ["H", 0.8333, 0.0, 0.2603], ["H", 0.6667, 0.1667, 0.2603], ["H", 0.8333, 0.5, 0.2603], ["H", 0.0, 0.8333, 0.2603], ["H", 0.0, 0.3333, 0.2603], ["O", 0.9026, 0.2033, 0.754], ["Nb", 0.4848, 0.3456, 0.8479], ["O", 0.9567, 0.528, 0.744], ["O", 0.7094, 0.4256, 0.8416], ["Nb", 0.3899, 0.8101, 0.7491], ["O", 0.3, 0.2983, 0.8319], ["O", 0.6715, 0.3394, 0.9621], ["O", 0.1467, 0.4331, 0.7772], ["O", 0.6302, 0.0361, 0.6895], ["O", 0.3154, 0.4761, 0.904], ["O", 0.9339, 0.3969, 0.8932], ["In", 0.5439, 0.1628, 0.6704], ["O", 0.6708, 0.5952, 0.7633], ["O", 0.6222, 0.9013, 0.8122], ["O", 0.3301, 0.0182, 0.6932], ["Nb", 0.7876, 0.6626, 0.8609], ["O", 0.8392, 0.6462, 0.6415], ["O", 0.4975, 0.2896, 0.8066], ["O", 0.5025, 0.5086, 0.6434], ["In", 0.6452, 0.6184, 0.7177], ["O", 0.1646, 0.3346, 0.6438], ["O", 0.8255, 0.6593, 0.9059], ["O", 0.4699, 0.6806, 0.7582], ["In", 0.9925, 0.827, 0.9358], ["O", 0.9042, 0.2768, 0.8134], ["O", 0.3303, 0.0752, 0.7589], ["In", 0.1717, 0.033, 0.6666], ["In", 0.4164, 0.7634, 0.828], ["O", 0.9681, 0.6688, 0.8528], ["O", 0.1978, 0.1627, 0.7069], ["Nb", 0.9449, 0.3883, 0.7695], ["O", 0.5798, 0.5328, 0.867], ["In", 0.2609, 0.9657, 0.869], ["Nb", 0.2919, 0.1524, 0.7918], ["O", 0.3759, 0.7586, 0.7094], ["In", 0.322, 0.3474, 0.9385], ["O", 0.1645, 0.8181, 0.9614], ["O", 0.9247, 0.0976, 0.697], ["O", 0.4944, 0.3433, 0.9157], ["In", 0.1098, 0.2924, 0.8154], ["O", 0.3297, 0.679, 0.9649], ["Nb", 0.3713, 0.2124, 0.725], ["O", 0.9914, 0.4943, 0.9628], ["Nb", 0.019, 0.7151, 0.7246], ["O", 0.7362, 0.2972, 0.7759], ["O", 0.0875, 0.966, 0.8944], ["Nb", 0.9712, 0.0469, 0.8816], ["O", 0.0671, 0.2394, 0.8988], ["O", 0.1587, 0.334, 0.9633], ["O", 0.7017, 0.8186, 0.703], ["In", 0.2934, 0.4668, 0.7416], ["O", 0.9984, 0.4973, 0.642], ["O", 0.8363, 0.1537, 0.6439], ["O", 0.0709, 0.6859, 0.6873], ["Nb", 0.1433, 0.4481, 0.8902], ["In", 0.3091, 0.8202, 0.671], ["In", 0.6663, 0.522, 0.9361], ["O", 0.3225, 0.9548, 0.9134], ["O", 0.5417, 0.9881, 0.7551], ["In", 0.8521, 0.3292, 0.9365], ["O", 0.4808, 0.9866, 0.6415], ["O", 0.0004, 0.9873, 0.962], ["O", 0.4927, 0.988, 0.963], ["Nb", 0.6679, 0.9767, 0.9346], ["O", 0.4367, 0.4612, 0.709], ["O", 0.3608, 0.3216, 0.7595], ["In", 0.9566, 0.0421, 0.7401], ["O", 0.3548, 0.1778, 0.6424], ["Nb", 0.7428, 0.9674, 0.6763], ["O", 0.3292, 0.6647, 0.6441], ["In", 0.9985, 0.301, 0.6751], ["O", 0.143, 0.4647, 0.8491], ["O", 0.8497, 0.3617, 0.6893], ["O", 0.6859, 0.3494, 0.6436], ["O", 0.0053, 0.1126, 0.8448], ["In", 0.7204, 0.0801, 0.7839], ["O", 0.1954, 0.7937, 0.7436], ["O", 0.4939, 0.835, 0.9164], ["O", 0.6669, 0.8493, 0.9645], ["In", 0.9106, 0.4337, 0.8451], ["O", 0.1724, 0.8533, 0.6417], ["In", 0.7141, 0.4677, 0.7929], ["O", 0.9559, 0.5451, 0.8014], ["O", 0.8062, 0.9898, 0.9085], ["O", 0.1766, 0.441, 0.7022], ["O", 0.8168, 0.1486, 0.9634], ["O", 0.111, 0.1357, 0.7831], ["Nb", 0.8611, 0.5158, 0.6686], ["O", 0.1834, 0.6372, 0.9091], ["O", 0.6644, 0.1472, 0.9181], ["O", 0.3334, 0.1715, 0.9628], ["Nb", 0.6442, 0.7326, 0.7902], ["O", 0.6678, 0.8478, 0.6419], ["O", 0.2173, 0.9864, 0.8197], ["Nb", 0.3084, 0.7837, 0.9335], ["O", 0.9922, 0.9961, 0.6434], ["O", 0.5475, 0.2838, 0.7076], ["In", 0.1244, 0.7535, 0.814], ["O", 0.2716, 0.7931, 0.8515], ["O", 0.7594, 0.6786, 0.8155], ["In", 0.4806, 0.1545, 0.9333], ["O", 0.2972, 0.7586, 0.7909], ["O", 0.8135, 0.5937, 0.7035], ["O", 0.5013, 0.5103, 0.964], ["O", 0.8253, 0.8473, 0.8644], ["O", 0.8318, 0.6676, 0.9644], ["O", 0.4871, 0.6249, 0.8163], ["In", 0.3417, 0.4972, 0.6693], ["O", 0.4327, 0.1771, 0.8675], ["O", 0.9833, 0.8658, 0.7315], ["O", 0.7795, 0.9124, 0.7705]]}, "definitions": "The barrier for holes is the channel's valence edge less the insulator's, and that for electrons is the insulator's conduction edge less the channel's. By our own rule, the glass's valence edge passes over one filled level for every 20 anions, which in oxides usually puts it 0.2 to 0.7 eV under the highest, and with nitrogen can put it further. Its conduction edge passes over up to as many empty levels that are spread over fewer than ten atoms.", "run_times": ["r²SCAN and HSE06 on the channel's crystal (8 atoms): 8 s on 16 vCPUs (Intel Xeon).", "melt, quench and vibrations of the glass with PET-MAD, 6 runs (110 atoms): 2,254 to 3,776 s each on 4 vCPUs (AMD EPYC).", "r²SCAN relaxation of the glass in the DFT code, 6 runs (110 atoms): 242 to 1,041 s each on 16 vCPUs (Intel Xeon).", "levels of the glass in the DFT code, once with HSE06 and twice with dielectric-dependent PBE0, 6 runs (110 atoms): 307 to 687 s each on 16 vCPUs (AMD EPYC, Intel Xeon).", "melt and quench of the insulator on the channel with PET-MAD, 10 runs (279 atoms): 1,033 to 1,771 s each on 16 vCPUs (AMD EPYC, Intel Xeon).", "r²SCAN relaxation of the stack in the DFT code, 10 runs (375 atoms): 242 to 481 s each on 16 vCPUs (Intel Xeon)."]}